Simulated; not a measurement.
{"formula": "SrRh2(SeO3)4", "space_group": "P2/m", "property": "Seebeck coefficient against doping and temperature", "of": {"carriers": "electrons"}, "method": {"name": "Boltzmann equation at a constant relaxation time, on HSE06's bands with spin–orbit coupling, as our own script fitted them to its levels and r²SCAN's", "program": "The DFT code and BoltzTraP2 26.3.1", "known_error": "In our only tests with gaps over 1 eV in r²SCAN, on three oxides and TiCoSb, whose gaps reach 2.2 eV, it fell short of all 14 measured coefficients, typically by a third."}, "notes": ["BoltzTraP2 interpolated the bands from 269 k-points that symmetry leaves distinct, and misses further points near the edges by about 1 meV.", "Each mass is that of one parabolic band with as many electrons and the same conductivity or Seebeck coefficient.", "The values without an axis are for grains of all orientations side by side. In so low a symmetry the axes are the conductivity's principal ones, which are found anew at each doping and temperature.", "While one sign of carrier conducts, the coefficient depends on how the relaxation time changes with energy, and not on its length. The second set of values has scattering in proportion to the density of states, which in doped crystals missed measurements by more, nearly always falling short, and sometimes had the wrong sign.", "Doping only moves the Fermi level in the static crystal's bands, which is crude at 10²¹ per cm³. Phonon drag and polarons are left out, and whether the crystal can be so doped or so heated isn't calculated.", "The remaining notes are on the crystal's structure and ground state.", "In our tests on compounds of Rh, Ir, Pd, Pt or Au with oxygen or a halogen, the gap in r²SCAN was typically 30 to 50% narrower than HSE06's, which may itself be too wide."], "caution": "Some of these results are doubtful; see the notes after them.", "structure": {"cell": {"a": 7.026, "b": 5.383, "c": 7.021, "beta": 91.63}, "sites": [["Sr", "1a", 0, 0, 0], ["Rh", "1c", 0, 0, 0.5], ["Rh", "1e", 0.5, 0.5, 0], ["Se", "2m", 0.4176, 0, 0.7746], ["Se", "2n", 0.213, 0.5, 0.3995], ["O", "2m", 0.2829, 0, 0.5702], ["O", "2n", 0.4144, 0.5, 0.2734], ["O", "4o", 0.0785, 0.2587, 0.3026], ["O", "4o", 0.314, 0.2335, 0.9071]], "relaxed_in": "r²SCAN", "starting_structure": "a guess, made by putting other elements into another crystal's structure, and relaxing or resizing it with learned potentials"}, "values": {"net_doping_per_cm3": [1e+18, 1e+19, 1e+20, 1e+21], "seebeck_coefficient_microvolt_per_K": {"300 K": [-620, -424, -246, -116], "600 K": [-748, -550, -355, -172], "900 K": [-793, -595, -397, -203]}, "seebeck_coefficient_with_scattering_by_density_of_states_microvolt_per_K": {"300 K": [-510, -314, -135, -50], "600 K": [-641, -443, -252, -103], "900 K": [-716, -518, -322, -147]}, "seebeck_coefficient_by_axis_microvolt_per_K": {"best conducting": {"300 K": [-656, -460, -281, -132], "600 K": [-771, -572, -376, -183], "900 K": [-804, -606, -408, -209]}, "second": {"300 K": [-584, -387, -206, -92], "600 K": [-718, -520, -327, -160], "900 K": [-781, -583, -386, -200]}, "third": {"300 K": [-594, -398, -216, -75], "600 K": [-704, -506, -310, -132], "900 K": [-756, -557, -360, -171]}}, "conductivity_over_relaxation_time_1e18_per_ohm_m_s": {"300 K": [0.016, 0.16, 1.5, 14], "600 K": [0.014, 0.14, 1.4, 13], "900 K": [0.012, 0.12, 1.1, 11]}, "conductivity_over_relaxation_time_by_axis_1e18_per_ohm_m_s": {"best conducting": {"300 K": [0.022, 0.22, 2.3, 28], "600 K": [0.025, 0.25, 2.5, 26], "900 K": [0.023, 0.23, 2.3, 22]}, "second": {"300 K": [0.015, 0.15, 1.4, 8.9], "600 K": [0.0094, 0.094, 0.91, 7.5], "900 K": [0.0072, 0.072, 0.71, 6.4]}, "third": {"300 K": [0.01, 0.1, 0.94, 6.1], "600 K": [0.0065, 0.065, 0.62, 4.7], "900 K": [0.0045, 0.045, 0.44, 3.6]}}, "fermi_level_above_the_conduction_band_bottom_eV": {"300 K": [-0.11, -0.05, 0.02, 0.12], "600 K": [-0.3, -0.18, -0.06, 0.09], "900 K": [-0.52, -0.34, -0.16, 0.04]}, "conductivity_mass_in_electron_masses": {"300 K": [1.8, 1.8, 1.8, 2.0], "600 K": [2.1, 2.1, 2.1, 2.2], "900 K": [2.4, 2.4, 2.5, 2.6]}, "seebeck_mass_in_electron_masses": {"300 K": [2.7, 2.7, 3.0, 4.3], "600 K": [3.6, 3.6, 3.6, 3.8], "900 K": [3.4, 3.4, 3.4, 3.3]}, "highest_power_factor_over_relaxation_time_1e10_W_per_m_K2_s": {"300 K": 19, "600 K": 37, "900 K": 44}, "doping_at_that_power_factor_per_cm3": {"300 K": 1e+21, "600 K": 1e+21, "900 K": 1e+21}, "seebeck_coefficient_at_that_power_factor_microvolt_per_K": {"300 K": -116, "600 K": -172, "900 K": -203}, "gap_of_these_bands_eV": 3.25}, "ground_state": {"method": "r²SCAN", "program": "dft", "energy_above_hull_meV_per_atom": 0, "magnetic_order": "none"}, "notes_on_the_results": {"notes": ["The bands are r²SCAN's, corrected by a fit to HSE06's own levels at 40 k-points. Near the edges the fit misses a point that is left out of it by about 3 meV, on average.", "The bands have a gap of 3.25 eV, against a gap of 1.72 eV in r²SCAN with spin–orbit coupling.", "Within 0.3 eV of their bottom, the conduction bands have minima at Γ (one valley), at the zone-boundary point k = (0, 0.5, 0.5) (one valley, 0.07 eV higher), at Γ (one valley, 0.11 eV higher), at the zone-boundary point k = (0.5, 0.5, 0) (one valley, 0.22 eV higher) and further off at other points. Here k is in the reciprocal axes of the conventional cell. Valleys with a barrier of under 15 meV between them count as one.", "The highest power factor is sought among the dopings of 10¹⁷ to 10²¹ per cm³ that give the coefficient the carriers' own sign, and leave the Fermi level within 0.5 eV of the gap. At 300, 600 and 900 K it is still rising at one of those limits."]}, "run_times": {"this_property": ["r²SCAN+SOC single point with band energies, 8 runs (19 atoms, 48 k-points): from 14 s (bands at 10 k-points) to 71 s (bands at 52 k-points) on 16 vCPUs, summing to 5.1 min.", "Gaussian-process model of a hybrid's correction to the bands, 3 runs: 2 to 3 s each on 4 vCPUs (Intel Xeon), summing to 8 s.", "HSE06+SOC single point with band energies, 5 runs (19 atoms, 3×3×3 k-mesh, bands at 6 k-points, light settings): 57 to 71 s each on 32 vCPUs (AMD EPYC), summing to 5.3 min.", "BoltzTraP2, band interpolation and Boltzmann transport (19 atoms, 10 bands, 269 irreducible k-points): 6 s on 4 vCPUs (Intel Xeon).", "BoltzTraP2, band interpolation and search for valleys (19 atoms, 10 bands, 269 irreducible k-points): 4 s on 4 vCPUs (Intel Xeon).", "Together these used 4.2 vCPU-hours."]}}